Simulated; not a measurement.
{"formula": "SrSnO3", "space_group": "C2/m", "property": "elastic stiffness", "method": {"name": "r²SCAN, from the stresses under strains of about 1% with the atoms relaxed, at 0 K", "program": "dft", "known_error": "In our tests of r²SCAN on semiconductors and insulators without moments, the bulk modulus was typically 6% from the measured one (167 crystals), and the shear modulus 4%, mostly too high (57)."}, "notes": ["The constants are the independent ones, in Voigt's notation, with x along a and y in the plane of a and b.", "The first three moduli are a polycrystal's, as Hill's means of Reuss's and Voigt's bounds, and they give the sound speeds and the Debye temperature. The hydrostatic bulk modulus is a single crystal's, in the limit of zero pressure. The minimum conductivity is Cahill's estimate of what vibrations alone would carry in the same solid fully disordered, at high temperature, and isn't the crystal's.", "An elastically stable crystal can still have unstable vibrations.", "The values leave out spin–orbit coupling.", "The remaining notes are on the crystal's structure and ground state.", "The gap in r²SCAN is typically 20 to 30% too narrow, by our tests."], "caution": "Some of these results are doubtful; see the notes after them.", "structure": {"cell": {"a": 11.281, "b": 3.937, "c": 6.753, "beta": 96.75}, "sites": [["Sr", "4i", 0.1287, 0, 0.3755], ["Sn", "4i", 0.3709, 0, 0.0871], ["O", "4i", 0.1757, 0, 0.9769], ["O", "4i", 0.3407, 0, 0.3733], ["O", "4i", 0.4461, 0, 0.8195]], "relaxed_in": "r²SCAN", "starting_structure": "a calculated one from the Alexandria database"}, "values": {"bulk_modulus_GPa": 114, "shear_modulus_GPa": 38.6, "young_modulus_GPa": 104, "poisson_ratio": 0.35, "elastically_stable": true, "elastic_constants_GPa": {"C11": 156, "C12": 98.2, "C13": 70.8, "C22": 223, "C23": 87.7, "C33": 172, "C44": 71.1, "C55": 55.4, "C66": 18.2, "C15": -37.3, "C25": 19.7, "C35": 10.7, "C46": 15.9}, "density_g_per_cm3": 5.67, "hydrostatic_bulk_modulus_GPa": 111, "bulk_modulus_bounds_GPa": [111, 118], "shear_modulus_bounds_GPa": [28.6, 48.5], "universal_anisotropy_index": 3.5, "bulk_over_shear_modulus": 2.96, "young_moduli_along_x_y_z_GPa": [64.4, 119, 120], "linear_compressibilities_along_x_y_z_per_TPa": [5.11, 0.76, 3.17], "longitudinal_sound_speed_km_per_s": 5.41, "transverse_sound_speed_km_per_s": 2.61, "mean_sound_speed_km_per_s": 2.93, "debye_temperature_K": 355, "minimum_lattice_thermal_conductivity_W_per_m_K": 0.98}, "measured": ["Measured on SrSnO3 (perovskite, Pnma): density 6.434 g/cm³ (from unit-cell volume).", "Measured on SrSnO3 (orthorhombic, Pnma): density 6.56 g/cm³ (powder, X-ray density)."], "ground_state": {"method": "r²SCAN", "program": "dft", "energy_above_hull_meV_per_atom": 124, "magnetic_order": "none"}, "notes_on_the_results": {"notes": ["The crystal is so anisotropic that its polycrystal's shear modulus, and what follows from that, is only a rough guide.", "The remaining notes are on the crystal's structure and ground state.", "The crystal lies 124 meV per atom above another structure of this formula, a measured one (COD 9014162) in space group Pnma."]}, "run_times": {"this_property": ["r²SCAN relaxation in a fixed cell for the elastic constants, 9 runs (10 atoms, 120 k-points): from 5 s (3 steps) to 19 s (4 steps) on 16 vCPUs, summing to 1.9 min."]}}